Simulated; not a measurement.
{"formula": "Sr2Cu5Zn4", "space_group": "Fmmm", "property": "optical response and colour of a metal", "method": {"name": "r²SCAN", "program": "dft", "known_error": "In our tests on 21 metals, its reflectance near 633 nm missed the measured one by 4 percentage points in the median, but by 19 to 28 in copper, TiN and AuAl₂, and in an earlier test by 38 in VN."}, "notes": ["The spectrum is that of independent particles, without local fields or spin–orbit coupling. The free electrons' damping isn't calculated, but taken as 0.1 eV. The transitions between bands are smeared by 0.1 eV, and their lifetimes, which would smooth peaks and dips, are left out.", "A reflectance is a flat surface's at normal incidence, and the colour is that of its mirror reflection in daylight. They and ε are means over polarisations. The film is free-standing and has that mean ε, and the sunlight is AM1.5G. The sphere is far smaller than the wavelength, and a value for a range is a mean over photon energy.", "r²SCAN puts the filled d bands of Cu too high, so any transitions from them begin too low, in a true metal by some tenths of an eV.", "The lowest plasmon is taken as the first energy at which ε₁ rises through zero with an ε₂ under 2, or under 5 if that zero is sharp. The strongest peak of energy loss can lie far higher. Over 8 eV ε₁ often grazes zero, so the plasmon can be many eV wide, and another zero could have counted. Its energy hasn't been tested against measurement."], "values": {"unscreened_plasma_energy_of_free_electrons_eV": 4.66, "least_unscreened_plasma_energy_over_polarisations_eV": 4.2, "polarisation_of_plasmon_and_onset": "along c", "lowest_plasmon_eV": 10.41, "interband_onset_eV": null, "reflectance_percent": {"450 nm": 58, "550 nm": 72, "633 nm": 75, "650 nm": 74}, "permittivity_at_633_nm": {"ε1": -14, "ε2": 11}, "interband_ε2": {"0.5 eV": 120, "0.75 eV": 72, "1 eV": 44, "1.25 eV": 23, "1.5 eV": 15, "2 eV": 9.8, "3 eV": 5.6, "5 eV": 4.4}, "plasmonic_quality_−ε1/ε2_at_633_nm": 1.3, "colour_CIELAB": {"L*": 88, "a*": -1, "b*": 12, "C*": 12}, "sunlight_absorbed_by_an_opaque_piece_percent": 27, "daylight_through_a_10_nm_film_percent": 42, "width_of_hyperbolic_range_eV": 0.0, "absorption_of_a_small_sphere_in_water_um2_per_um3": {"400 to 700 nm": 30, "700 to 1350 nm": 3.8}, "mean_interband_ε2_from_800_to_2500_nm": 48}, "structure": {"cell": {"a": 5.455, "b": 9.472, "c": 15.253}, "sites": [["Sr", "8i", 0, 0, 0.3608], ["Cu", "4a", 0, 0, 0], ["Cu", "8e", 0.25, 0.25, 0], ["Cu", "8f", 0.25, 0.25, 0.25], ["Zn", "16m", 0, 0.1633, 0.1265]], "relaxed_in": "r²SCAN", "starting_structure": "a calculated one from the Alexandria database"}, "ground_state": {"method": "r²SCAN", "program": "dft", "energy_above_hull_meV_per_atom": 43, "magnetic_order": "none"}, "notes_on_the_results": {"notes": ["The free electrons' plasma energy is 4.66 eV (4.3 along a, 4.2 along b and 5.4 along c). The plasmon is given for light polarised along c, where the crystal conducts best. With the transitions between bands, the lowest plasmon lies at 10.41 eV, where that polarisation's ε₁ rises through zero and ε₂, with the free electrons' part, is 1.1.", "Up to 8 eV, the mean ε₂ of the transitions between bands has a local peak of 7.1 at 3.8 eV. For light polarised along c, the ε₂ of the transitions between bands is already over 1 at 0.3 eV, the lowest energy that is looked at, so no onset is given. A clear window, in which it stays under 1 just above the plasmon, is looked for only where the plasmon lies under 5 eV.", "At 633 nm, by axis, ε is −12 + 16i along a, −9.6 + 11i along b and −21 + 5.3i along c. Depending on the polarisation, it reflects 67% along a, 66% along b and 90% along c, a contrast of 24 points.", "Between 0.5 and 5 eV, a small sphere of it in water absorbs with its most prominent peak at 3.03 eV, where its cross-section for each volume is 67 μm² per μm³ and ε is −3.7 + 2.9i for the polarisation that absorbs most. By 5 eV that cross-section has risen further, to 121. The sphere's plasmon needs ε₁ near −3.5 and a small ε₂."]}, "run_times": {"this_property": ["r²SCAN single point with independent-particle optics (11 atoms, 324 k-points, 151 bands, k·p interpolation between the k-points): 3.1 min on 4 vCPUs (AMD EPYC)."]}}